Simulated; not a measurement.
{"formula": "Yb2CdS4", "space_group": "Fd-3m", "property": "cell", "units": {"volume": "Å³ per atom", "a": "Å"}, "notes": ["A calculated cell leaves out zero-point and thermal expansion, unless its method names them.", "The starting structure is a calculated one from the Materials Project, with 14 atoms in the primitive cell.", "Each ground state has the lowest of a few collinear magnetic orders, which needn't be the real crystal's.", "A method without structure_from relaxed the crystal itself. Its time sums all of its runs on this crystal, with any search of magnetic orders. A method with structure_from starts from that ground state, whose runs its time leaves out, and so does one with relaxed_again_from, which then relaxes the crystal by its own method. Runs on elements and free atoms, which many crystals share, are mostly left out too. Machines differ, so like runs' times can differ severalfold. K-points are counted before symmetry."], "notes_on_several_methods": [{"methods": ["LDA", "AM05", "BLYP", "PBE", "PBEsol", "revPBE", "RPBE", "BEEF-vdW", "optB86b-vdW", "optB88-vdW", "PBE+D3", "rev-vdW-DF2", "revPBE+D3", "rVV10", "vdW-DF-cx", "vdW-DF2", "vdW-DF3-opt2", "OFR2", "revTPSS", "r²SCAN", "r²SCAN+D3", "r²SCAN+D4"], "note": "The ground state's runs didn't search the filling of the open d or f shell, so a state of lower energy, perhaps with a gap, may have been missed."}], "calculated": {"the local density approximation": [{"method": "LDA", "program": "our DFT code", "values": {"volume": 22.99, "a": 10.878}, "magnetic_order": "ferromagnetic, undecided", "vCPU_hours": 3.6, "longest_run": "Our DFT code, LDA single point (14 atoms, 4×4×4 k-mesh, spin-polarised, light settings): 7.4 min on 4 vCPUs (Intel Xeon)"}], "GGAs": [{"method": "AM05", "program": "VASP 6.6.1", "values": {"volume": 24.06, "a": 11.045}, "magnetic_order": "ferromagnetic, undecided"}, {"method": "BLYP", "program": "our DFT code", "values": {"volume": 26.48, "a": 11.403}, "magnetic_order": "antiferromagnetic", "vCPU_hours": 3.1, "longest_run": "Our DFT code, BLYP single point with band energies (28 atoms, 108 k-points, bands at 39 k-points, spin-polarised): 5.1 min on 16 vCPUs (Intel Xeon)"}, {"method": "PBE", "program": "VASP 6.6.1", "values": {"volume": 25.12, "a": 11.205}, "magnetic_order": "antiferromagnetic, undecided"}, {"method": "PBE", "program": "our DFT code", "values": {"volume": 25.1, "a": 11.201}, "magnetic_order": "antiferromagnetic, undecided", "vCPU_hours": 3.7, "longest_run": "Our DFT code, PBE single point with band energies (28 atoms, 216 k-points, bands at 58 k-points, spin-polarised): 4.2 min on 16 vCPUs (AMD EPYC)"}, {"method": "PBEsol", "program": "our DFT code", "notes": ["PBEsol puts Yb's filled 4f levels too high, which narrows the gap of a compound of divalent Yb or closes it, and its volume can be 10% too small."], "values": {"volume": 23.83, "a": 11.009}, "magnetic_order": "antiferromagnetic, undecided", "vCPU_hours": 4.9, "longest_run": "Our DFT code, PBEsol single point with band energies (28 atoms, 216 k-points, bands at 42 k-points, spin-polarised): 6.3 min on 16 vCPUs (AMD EPYC)"}, {"method": "PBEsol", "program": "VASP 6.6.1", "values": {"volume": 23.86, "a": 11.015}, "magnetic_order": "antiferromagnetic, undecided"}, {"method": "revPBE", "program": "our DFT code", "values": {"volume": 25.85, "a": 11.313}, "magnetic_order": "antiferromagnetic, undecided", "vCPU_hours": 4.0, "longest_run": "Our DFT code, revPBE single point with band energies (28 atoms, 216 k-points, bands at 58 k-points, spin-polarised): 5.2 min on 16 vCPUs (Intel Xeon)"}, {"method": "RPBE", "program": "our DFT code", "values": {"volume": 26.13, "a": 11.353}, "magnetic_order": "antiferromagnetic, undecided", "vCPU_hours": 2.9, "longest_run": "Our DFT code, RPBE single point with band energies (28 atoms, 108 k-points, bands at 39 k-points, spin-polarised): 4.8 min on 16 vCPUs (Intel Xeon)"}], "GGAs with dispersion forces": [{"method": "BEEF-vdW", "program": "VASP 6.6.1", "values": {"volume": 25.96, "a": 11.329}, "magnetic_order": "antiferromagnetic, undecided"}, {"method": "optB86b-vdW", "program": "VASP 6.6.1", "values": {"volume": 24.43, "a": 11.101}, "magnetic_order": "antiferromagnetic, undecided"}, {"method": "optB88-vdW", "program": "VASP 6.6.1", "values": {"volume": 24.9, "a": 11.173}, "magnetic_order": "antiferromagnetic, undecided"}, {"method": "PBE+D3", "program": "our DFT code", "values": {"volume": 24.14, "a": 11.057}, "magnetic_order": "antiferromagnetic, undecided", "vCPU_hours": 4.3, "longest_run": "Our DFT code, PBE+D3 single point (28 atoms, 216 k-points, spin-polarised): 6.2 min on 16 vCPUs (Intel Xeon)"}, {"method": "rev-vdW-DF2", "program": "VASP 6.6.1", "values": {"volume": 24.52, "a": 11.115}, "magnetic_order": "antiferromagnetic, undecided"}, {"method": "revPBE+D3", "program": "our DFT code", "values": {"volume": 23.92, "a": 11.023}, "magnetic_order": "antiferromagnetic", "vCPU_hours": 4.1, "longest_run": "Our DFT code, revPBE+D3 single point (28 atoms, 216 k-points, spin-polarised): 5.2 min on 16 vCPUs (Intel Xeon)"}, {"method": "rVV10", "program": "VASP 6.6.1", "values": {"volume": 25.18, "a": 11.213}, "magnetic_order": "antiferromagnetic, undecided"}, {"method": "vdW-DF-cx", "program": "VASP 6.6.1", "values": {"volume": 24.09, "a": 11.049}, "magnetic_order": "antiferromagnetic, undecided"}, {"method": "vdW-DF2", "program": "VASP 6.6.1", "values": {"volume": 26.85, "a": 11.456}, "magnetic_order": "antiferromagnetic, undecided"}, {"method": "vdW-DF3-opt2", "program": "VASP 6.6.1", "values": {"volume": 24.4, "a": 11.097}, "magnetic_order": "antiferromagnetic, undecided"}], "meta-GGAs": [{"method": "OFR2", "program": "VASP 6.6.1", "values": {"volume": 23.99, "a": 11.034}, "magnetic_order": "antiferromagnetic"}, {"method": "revTPSS", "program": "VASP 6.6.1", "values": {"volume": 24.93, "a": 11.176}, "magnetic_order": "ferromagnetic, undecided"}, {"method": "r²SCAN", "program": "our DFT code", "values": {"volume": 24.55, "a": 11.12}, "magnetic_order": "antiferromagnetic, undecided", "vCPU_hours": 9.5, "longest_run": "Our DFT code, r²SCAN single point (14 atoms, 4×4×4 k-mesh, spin-polarised, light settings): 8.4 min on 4 vCPUs (AMD EPYC)"}, {"method": "r²SCAN+D3", "program": "our DFT code", "values": {"volume": 24.18, "a": 11.063}, "magnetic_order": "antiferromagnetic, undecided", "vCPU_hours": 26, "longest_run": "Our DFT code, r²SCAN+D3 relaxation (28 atoms, 64 k-points, spin-polarised, 6 steps): 19 min on 16 vCPUs (Intel Xeon)"}, {"method": "r²SCAN+D4", "program": "our DFT code", "values": {"volume": 24.3, "a": 11.082}, "magnetic_order": "antiferromagnetic, undecided", "vCPU_hours": 29, "longest_run": "Our DFT code, r²SCAN+D4 relaxation (28 atoms, 150 k-points, spin-polarised, 5 steps): 27 min on 16 vCPUs (Intel Xeon)"}], "hybrid functionals": [{"method": "B3LYP", "program": "our DFT code", "values": {"volume": 25.51, "a": 11.263}, "magnetic_order": "antiferromagnetic, undecided", "vCPU_hours": 82, "longest_run": "Our DFT code, B3LYP relaxation (14 atoms, 4×4×4 k-mesh, spin-polarised, 5 steps): 36 min on 32 vCPUs (AMD EPYC)"}, {"method": "HSE06", "program": "our DFT code", "values": {"volume": 24.57, "a": 11.123}, "magnetic_order": "antiferromagnetic, undecided", "vCPU_hours": 66, "longest_run": "Our DFT code, HSE06 relaxation (28 atoms, 8 k-points, spin-polarised, 6 steps): 35 min on 32 vCPUs (AMD EPYC)"}, {"method": "HSE06+D3", "program": "our DFT code", "values": {"volume": 23.61, "a": 10.976}, "magnetic_order": "antiferromagnetic, undecided", "vCPU_hours": 81, "longest_run": "Our DFT code, HSE06+D3 relaxation (14 atoms, 3×3×3 k-mesh, spin-polarised, 6 steps): 44 min on 16 vCPUs (Intel Xeon)"}, {"method": "HSEsol", "program": "our DFT code", "values": {"volume": 23.84, "a": 11.011}, "magnetic_order": "antiferromagnetic, undecided", "vCPU_hours": 78, "longest_run": "Our DFT code, HSEsol relaxation (28 atoms, 8 k-points, spin-polarised, 6 steps): 32 min on 32 vCPUs (AMD EPYC)"}, {"method": "PBE0", "program": "our DFT code", "values": {"volume": 24.55, "a": 11.119}, "magnetic_order": "antiferromagnetic, undecided", "vCPU_hours": 80, "longest_run": "Our DFT code, PBE0 single point with band energies (14 atoms, 75 k-points, bands at 3 k-points, spin-polarised): 40 min on 16 vCPUs (Intel Xeon)"}, {"method": "r²SCAN0", "program": "our DFT code", "values": {"volume": 24.37, "a": 11.093}, "magnetic_order": "antiferromagnetic, undecided", "vCPU_hours": 99, "longest_run": "Our DFT code, r²SCAN0 single point with band energies (14 atoms, 75 k-points, bands at 3 k-points, spin-polarised): 46 min on 16 vCPUs (Intel Xeon)"}, {"method": "r²SCANh", "program": "our DFT code", "values": {"volume": 24.41, "a": 11.098}, "magnetic_order": "antiferromagnetic, undecided", "vCPU_hours": 156, "longest_run": "Our DFT code, r²SCANh relaxation (28 atoms, 8 k-points, spin-polarised, 4 steps): 1.8 h on 32 vCPUs (Intel Xeon)"}]}, "without_a_value": [{"methods": ["r²SCAN+rVV10 in our DFT code", "r²SCAN-L in VASP"], "why": "It gave no result. The electrons settled in another state when the bands were calculated."}, {"methods": ["SCAN in VASP", "LAK in VASP", "r²SCAN in VASP", "MS2 in VASP"], "why": "It gave no result. It was stopped before it finished."}, {"methods": ["r²SCAN in ABINIT"], "why": "It gave no result. The electrons did not reach self-consistency."}]}